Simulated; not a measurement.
{"molecule": "PH2(OH)", "what": "How hydroxyphosphine ionises, takes up an electron and breaks into ions, in the gas", "formula": "H3OP", "ligands": {"OH": "hydroxo"}, "about": "Each species is calculated as one molecule in vacuum, in its lowest form found. Molecules are chosen to fill series, and some have never been made.", "series": ["The ions of MH2(OH), in the gas", "The ions of P(OH)X2, in the gas", "The ions of PH2X, in the gas", "The ions of PHₙ(OH), in the gas", "The ions of PH₃₋ₙ(OH)ₙ, in the gas", "Ions by the loss of H from MH2(OH), in the gas", "Ions by the loss of X from P(OH)X2, in the gas", "Ions by the loss of H from PH2X, in the gas", "Ions by the loss of OH from MH2(OH), in the gas", "Ions by the loss of OH from P(OH)X2, in the gas", "Ions by the loss of X from PH2X, in the gas", "Ions by the loss of OH from PHₙ(OH), in the gas"], "method": {"program": "PySCF 2.15.1, with density fitting. Our own code converges most of its orbitals, by direct minimisation, moves the atoms, and does some of its sums in a faster order.", "structures": "Relaxed in ωB97X-D3(BJ) and def2-TZVP (def2-SVP on C and H past 12 atoms), with core potentials beyond Kr, and with diffuse s and p functions for an anion. Differences of its forces gave the harmonic vibrations. Hirshfeld's charges and spins rest on spherical, spin-restricted Hartree–Fock atoms in their ground configurations, with fractional fillings.", "search": "A neutral's shapes, conformers and spins were searched with the learned potential OrbMol-v2, and then with DFT. Each ion was relaxed in its likely spins, first in def2-SVP, from the neutral's structure, from forms that the potential proposed and, with up to 8 atoms, from stretched and bent ones. It's the lowest form that any start reached, even if its bonds changed. Other isomers weren't searched for, and may lie lower.", "energies": "Differences of single points on those structures, with all electrons and scalar relativity (X2C), in x2c-TZVPPall with diffuse s, p and d functions (on H, x2c-TZVPall with a diffuse s). Each electronic state is the lowest found in ωB97X-D3(BJ), and the other methods start from it. Open shells are unrestricted, and so is a singlet where that was found to lower it. The main method is ωB97M-V, whose VV10 term is added after convergence, and B2GP-PLYP is a double hybrid. Each species has the spin that is lowest in ωB97M-V, unless all three other functionals put another lower. PBE0, and r²SCAN more so, tend to spread a hole or an extra electron too widely, which makes such ions too stable. An anion counts only if it holds its electron, in ωB97M-V and at its own structure, since the energy of one that doesn't depends on the basis.", "CCSD(T)": "On BHandHLYP's determinant of the same state, in x2c-QZVPPall with diffuse s to f functions (on H, x2c-TZVPPall with diffuse s and p). The empty orbitals are cut to the natural ones with fillings over about 10⁻⁴, and MP2 adds the rest. The valence is correlated, with the outer core of groups 1 to 12 and the filled d shell of groups 13 and 14. It isn't extrapolated to a complete basis.", "shared_terms": "Every method's value includes the same spin–orbit shift, from two-component X2C with Boettger's screening, in a split-valence basis, with 30% exact and 70% non-collinear Slater exchange, whose spin part is scaled where a transition metal's spin would otherwise change. In tests that scaling itself lowered a state by up to 0.14 eV (2% of an ionisation energy), and which states had it isn't recorded. The shift can also miss much of a degenerate level's lowering, which matters most in small radicals of heavy metals. Adiabatic values and thresholds are for 0 K, with the same unscaled zero-point energies. Vertical ones have none. An affinity is positive where the anion lies below the neutral.", "neutrals_whose_search_was_refined_in_PBE0-D3(BJ)_in_dft": ["PH2(OH)", "PH2", "OH"]}, "checks_against_measurements": ["On 58 measured vertical ionisation energies of main-group molecules (all closed-shell, and mostly halides, hydrides and organics), ωB97M-V is off by a mean of 0.14 eV (1.3%), which passes the limit of 3% that was set beforehand, as do its trends. It had no case like this one, so this counts as unchecked.", "On 34 measured adiabatic ionisation energies of main-group molecules (mostly small hydrides, halides and alkyls, and none of Ga, In, Sn or Zn), ωB97M-V is off by a mean of 0.16 eV (1.6%), which passes the limit of 3% that was set beforehand, as do its trends. It had no case like this one, so this counts as unchecked.", "On 16 measured thresholds of dissociative ionisation (of halomethanes, three hydrides and three carbonyls), ωB97M-V is off by a mean of 0.25 eV (2.1%), which passes the limit of 3% that was set beforehand, as do its trends. It had no case like this one, so this counts as unchecked.", "Vertical affinities and the other thresholds have no check of their own."], "check_of_the_search": "120 of these molecules, of up to 25 atoms, were drawn at random and calculated again from other starts, with twice the search. Of 63 main-group ones, 59 kept their ionisation energies and adiabatic affinity within 0.05 eV (about 0.5% of an ionisation energy), and in 1 a value changed by over 0.2 eV or only one search found the ion. Of 57 with a transition metal, 54 kept their ionisation energies and adiabatic affinity within 0.05 eV (about 0.5% of an ionisation energy), and in none a value changed by over 0.2 eV or only one search found the ion.", "check_in_a_second_code": "Psi4 1.11 repeated ωB97M-V's single points for 56 small molecules drawn at random, from its own first guess and with no search for the electronic state. Of 99 adiabatic ionisation energies and affinities, 88 agree within 0.02 eV (about 0.2% of an ionisation energy, or 1% of an affinity), and 9 differ by over 0.1 eV. In 8 of those Psi4's total energies are the higher, as they would be if it stopped in a higher state. The median difference is 0.3 meV. ", "ionisation": {"vertical_ionisation_energy": {"eV": {"ωB97M-V": 9.99, "PBE0-D3(BJ)": 9.86, "r²SCAN-D4": 9.77, "B2GP-PLYP-D3(BJ)": 9.9, "CCSD(T)": 10.03}, "agreement": "They agree on its sign, and span 0.26 eV (3% of ωB97M-V's).", "of_which_eV": {"spin–orbit": 0.0}}, "adiabatic_ionisation_energy": {"eV": {"ωB97M-V": 9.18, "PBE0-D3(BJ)": 9.04, "r²SCAN-D4": 8.97, "B2GP-PLYP-D3(BJ)": 9.05, "CCSD(T)": 9.2}, "agreement": "They agree on its sign, and span 0.23 eV (3% of ωB97M-V's).", "of_which_eV": {"zero-point": -0.01, "spin–orbit": 0.0}}, "the_ion's_relaxation_from_the_neutral's_structure_in_ωB97M-V_eV": -0.8, "the_orbital_that_is_emptied_in_ωB97M-V": {"percent_on": {"P 3p": 60, "P 3s": 15, "O 2p": 15, "H 1s": 7}, "rms_radius_Å": 1.5, "without_that_electron_it_is_a": "doublet"}}, "attachment": {"notes": ["At the neutral's structure, PH2(OH)⁻ isn't bound in these calculations, so no vertical affinity is given.", "No form of PH2(OH)⁻ was found that holds its electron and lies less than 1 eV above PH2(OH), in ωB97X-D3(BJ) and without zero-point energy."]}, "breaking": {"a_threshold_is": "The least energy that an electron has to bring, for two parts at rest in their lowest forms. An ion can appear later than that, since no barrier or rate of breaking is calculated, and attachment happens only at the molecule's resonances, which aren't calculated either. A negative threshold means that the step gives out energy. To break a bond into neutrals or an ion pair, an electron usually has to excite the molecule first, which can take several eV more than the energy given. Only the breaks that are listed were calculated, and another, such as one within a ligand or the loss of H2 or HX, may need less.", "breaks": [{"parts": [{"species": "PH(OH)", "name": "hydrido(hydroxo)phosphorus", "spins": {"PH(OH)": "doublet", "PH(OH)⁺": "singlet", "PH(OH)⁻": "singlet"}, "in_ωB97M-V_eV": {"adiabatic ionisation energy": 8.2, "adiabatic electron affinity": 0.73}}, {"species": "H", "name": "hydrogen atom", "spins": {"H": "doublet", "H⁺": "singlet", "H⁻": "singlet"}, "in_ωB97M-V_eV": {"adiabatic ionisation energy": 13.45, "adiabatic electron affinity": 0.76}}], "thresholds": [{"bond dissociation energy at 0 K": "PH2(OH) → PH(OH) + H", "eV": {"ωB97M-V": 3.25, "PBE0-D3(BJ)": 3.11, "r²SCAN-D4": 3.1, "B2GP-PLYP-D3(BJ)": 3.15, "CCSD(T)": 3.25}, "agreement": "They agree on its sign, and span 0.15 eV (5% of ωB97M-V's).", "of_which_eV": {"zero-point": -0.27, "spin–orbit": 0.0}}, {"dissociative ionisation": "e⁻ + PH2(OH) → PH(OH)⁺ + H + 2 e⁻", "eV": {"ωB97M-V": 11.45, "PBE0-D3(BJ)": 11.57, "r²SCAN-D4": 11.64, "B2GP-PLYP-D3(BJ)": 11.46, "CCSD(T)": 11.54}, "agreement": "They agree on its sign, and span 0.19 eV (2% of ωB97M-V's).", "of_which_eV": {"zero-point": -0.24, "spin–orbit": 0.0}, "dissociation_energy_of_PH2(OH)⁺_into_these_in_ωB97M-V_eV": 2.27}, {"dissociative ionisation": "e⁻ + PH2(OH) → PH(OH) + H⁺ + 2 e⁻", "eV": {"ωB97M-V": 16.71, "PBE0-D3(BJ)": 16.74, "r²SCAN-D4": 16.71, "B2GP-PLYP-D3(BJ)": 16.73, "CCSD(T)": 16.85}, "agreement": "They agree on its sign, and span 0.14 eV (1% of ωB97M-V's).", "of_which_eV": {"zero-point": -0.27, "spin–orbit": 0.0}, "dissociation_energy_of_PH2(OH)⁺_into_these_in_ωB97M-V_eV": 7.53}, {"dissociative attachment": "e⁻ + PH2(OH) → PH(OH)⁻ + H", "eV": {"ωB97M-V": 2.52, "PBE0-D3(BJ)": 2.48, "r²SCAN-D4": 2.51, "B2GP-PLYP-D3(BJ)": 2.53, "CCSD(T)": 2.51}, "agreement": "They agree on its sign, and span 0.05 eV (2% of ωB97M-V's).", "of_which_eV": {"zero-point": -0.3, "spin–orbit": 0.0}}, {"dissociative attachment": "e⁻ + PH2(OH) → PH(OH) + H⁻", "eV": {"ωB97M-V": 2.49, "PBE0-D3(BJ)": 2.52, "r²SCAN-D4": 2.42, "B2GP-PLYP-D3(BJ)": 2.64, "CCSD(T)": 2.53}, "agreement": "They agree on its sign, and span 0.22 eV (9% of ωB97M-V's).", "of_which_eV": {"zero-point": -0.27, "spin–orbit": 0.0}}, {"ion pair": "e⁻ + PH2(OH) → PH(OH)⁺ + H⁻ + e⁻", "eV": {"ωB97M-V": 10.69, "PBE0-D3(BJ)": 10.99, "r²SCAN-D4": 10.96, "B2GP-PLYP-D3(BJ)": 10.95, "CCSD(T)": 10.82}, "agreement": "They agree on its sign, and span 0.30 eV (3% of ωB97M-V's).", "of_which_eV": {"zero-point": -0.24, "spin–orbit": 0.0}}]}, {"parts": [{"species": "PH2", "name": "phosphorus dihydride", "spins": {"PH2": "doublet", "PH2⁺": "singlet", "PH2⁻": "singlet"}, "in_ωB97M-V_eV": {"adiabatic ionisation energy": 9.68, "adiabatic electron affinity": 1.23}}, {"species": "OH", "name": "hydroxyl radical", "spins": {"OH": "doublet", "OH⁺": "triplet", "OH⁻": "singlet"}, "in_ωB97M-V_eV": {"adiabatic ionisation energy": 12.98, "adiabatic electron affinity": 1.7}}], "thresholds": [{"bond dissociation energy at 0 K": "PH2(OH) → PH2 + OH", "eV": {"ωB97M-V": 3.81, "PBE0-D3(BJ)": 3.65, "r²SCAN-D4": 3.57, "B2GP-PLYP-D3(BJ)": 3.7, "CCSD(T)": 3.75}, "agreement": "They agree on its sign, and span 0.24 eV (6% of ωB97M-V's).", "of_which_eV": {"zero-point": -0.26, "spin–orbit": 0.0}}, {"dissociative ionisation": "e⁻ + PH2(OH) → PH2⁺ + OH + 2 e⁻", "eV": {"ωB97M-V": 13.5, "PBE0-D3(BJ)": 13.64, "r²SCAN-D4": 13.73, "B2GP-PLYP-D3(BJ)": 13.5, "CCSD(T)": 13.54}, "agreement": "They agree on its sign, and span 0.23 eV (2% of ωB97M-V's).", "of_which_eV": {"zero-point": -0.26, "spin–orbit": 0.0}, "dissociation_energy_of_PH2(OH)⁺_into_these_in_ωB97M-V_eV": 4.31}, {"dissociative ionisation": "e⁻ + PH2(OH) → PH2 + OH⁺ + 2 e⁻", "eV": {"ωB97M-V": 16.79, "PBE0-D3(BJ)": 16.6, "r²SCAN-D4": 16.57, "B2GP-PLYP-D3(BJ)": 16.63, "CCSD(T)": 16.67}, "agreement": "They agree on its sign, and span 0.22 eV (1% of ωB97M-V's).", "of_which_eV": {"zero-point": -0.3, "spin–orbit": 0.0}, "dissociation_energy_of_PH2(OH)⁺_into_these_in_ωB97M-V_eV": 7.61}, {"dissociative attachment": "e⁻ + PH2(OH) → PH2⁻ + OH", "eV": {"ωB97M-V": 2.59, "PBE0-D3(BJ)": 2.5, "r²SCAN-D4": 2.45, "B2GP-PLYP-D3(BJ)": 2.6, "CCSD(T)": 2.53}, "agreement": "They agree on its sign, and span 0.15 eV (6% of ωB97M-V's).", "of_which_eV": {"zero-point": -0.28, "spin–orbit": 0.0}}, {"dissociative attachment": "e⁻ + PH2(OH) → PH2 + OH⁻", "eV": {"ωB97M-V": 2.11, "PBE0-D3(BJ)": 2.07, "r²SCAN-D4": 1.96, "B2GP-PLYP-D3(BJ)": 1.97, "CCSD(T)": 1.97}, "agreement": "They agree on its sign, and span 0.15 eV (7% of ωB97M-V's).", "of_which_eV": {"zero-point": -0.26, "spin–orbit": 0.0}}, {"ion pair": "e⁻ + PH2(OH) → PH2⁺ + OH⁻ + e⁻", "eV": {"ωB97M-V": 11.79, "PBE0-D3(BJ)": 12.06, "r²SCAN-D4": 12.12, "B2GP-PLYP-D3(BJ)": 11.76, "CCSD(T)": 11.76}, "agreement": "They agree on its sign, and span 0.36 eV (3% of ωB97M-V's).", "of_which_eV": {"zero-point": -0.26, "spin–orbit": 0.0}}]}], "notes": ["In ωB97M-V the lowest dissociative ionisation here is e⁻ + PH2(OH) → PH(OH)⁺ + H + 2 e⁻, at 11.45 eV. It's the lowest in the other methods too.", "In ωB97M-V the lowest dissociative attachment here is e⁻ + PH2(OH) → PH2 + OH⁻, at 2.11 eV. It's the lowest in the other methods too."]}, "structures": [{"species": "PH2(OH)", "spin": "singlet", "in_ωB97X-D3(BJ)": {"parts": [{"part": "P", "count": 1, "Hirshfeld_charge_e": 0.12}, {"part": "H", "count": 2, "distances_Å": {"P–H": 1.419}, "Hirshfeld_charge_e": -0.01}, {"part": "OH", "count": 1, "distances_Å": {"P–O": 1.658}, "Hirshfeld_charge_e": -0.1}], "angles_degrees": {"H–P–H": [93], "H–P–O": [99]}, "zero_point_energy_eV": 0.869, "harmonic_wavenumbers_cm⁻¹": "283 830 919 942 1141 1166 2418 2420 3901", "atoms_Å": "P 0.000 0.000 0.000; H 0.651 -1.186 0.429; H 1.162 0.788 0.203; O -0.800 0.367 1.404; H -1.715 0.581 1.206"}}, {"species": "PH2(OH)⁺", "spin": "doublet", "⟨S²⟩_in_ωB97M-V": 0.75, "starts_relaxed": {"by the learned potential": 22, "by DFT": 7}, "in_ωB97X-D3(BJ)": {"parts": [{"part": "P", "count": 1, "Hirshfeld_charge_e": 0.64, "Hirshfeld_spin": 0.71}, {"part": "H", "count": 2, "distances_Å": {"P–H": 1.41}, "Hirshfeld_charge_e": 0.1, "Hirshfeld_spin": 0.06}, {"part": "OH", "count": 1, "distances_Å": {"P–O": 1.559}, "Hirshfeld_charge_e": 0.15, "Hirshfeld_spin": 0.18}], "angles_degrees": {"H–P–H": [111], "H–P–O": [105, 112]}, "zero_point_energy_eV": 0.859, "harmonic_wavenumbers_cm⁻¹": "407 793 840 925 1055 1077 2464 2541 3757", "atoms_Å": "P 0.000 0.000 0.000; H 0.256 -1.368 0.226; H 1.152 0.776 0.196; O -1.054 0.578 0.993; H -1.889 0.114 1.170"}}], "run_times": ["ωB97X-D3(BJ) relaxations of a neutral species, with its vibrations, and its single points in four functionals and with spin–orbit coupling, and its ions at that structure, its Hartree–Fock orbitals and its dipole in small fields, in PySCF, 5 runs (1 to 5 atoms): 6 to 109 s each on 4 vCPUs (AMD EPYC).", "CCSD(T) in a quadruple-zeta basis, in PySCF, 14 runs (1 to 5 atoms): 4 to 36 s each on 4 vCPUs (AMD EPYC).", "search over the ions' shapes, conformers and spins, with the learned potential OrbMol-v2, 3 runs (3 to 5 atoms): 16 to 20 s each on 4 vCPUs (AMD EPYC).", "ωB97X-D3(BJ) relaxations of a cation, with its vibrations, and its single points in four functionals and with spin–orbit coupling, in PySCF, 5 runs (1 to 5 atoms): 4 to 89 s each on 4 vCPUs (AMD EPYC).", "ωB97X-D3(BJ) relaxations of an anion, in PySCF (5 atoms): 106 s on 4 vCPUs (Intel Xeon).", "search over shapes, conformers and spins, with the learned potential OrbMol-v2 (4 atoms): 14 s on 4 vCPUs (AMD EPYC).", "ωB97X-D3(BJ) relaxations of an anion, with its vibrations, and its single points in four functionals and with spin–orbit coupling, in PySCF, 4 runs (1 to 4 atoms): 4 to 81 s each on 4 vCPUs (AMD EPYC)."]}